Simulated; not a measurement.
{"formula": "La3Y4Ag", "space_group": "P4/mmm", "property": "Bader charges", "method": {"name": "r²SCAN, with Bader's analysis of the density", "program": "our DFT code", "known_error": "In our tests on over 100 crystals, our DFT code's and VASP's mean charges of an element differed by 0.01 e in the median, and by about 0.3 e at most, in perchlorates, where our DFT code's match a calculation with all the electrons."}, "notes": ["Sites are numbered by element in the order of the structure's list, and are given only where an element's atoms differ by 0.05 e or more.", "A Bader charge is not an oxidation state: in a salt it's usually smaller, and in an alloy it also counts how the atoms share the space.", "Our own script averages the atoms' charges, and gives any maximum of the density on a bond between two like atoms of a non-metal or metalloid to those atoms.", "The remaining notes are on the crystal's structure and ground state.", "r²SCAN can give a metal moments that are too large, or that the real one lacks, and can choose the wrong order."], "caution": "Some of these results are doubtful; see the notes after them.", "structure": {"cell": {"a": 3.749, "c": 18.529}, "sites": [["La", "1a", 0, 0, 0], ["La", "2g", 0, 0, 0.2709], ["Y", "2h", 0.5, 0.5, 0.1357], ["Y", "2h", 0.5, 0.5, 0.4074], ["Ag", "1b", 0, 0, 0.5]], "relaxed_in": "r²SCAN", "starting_structure": "a calculated one from the Alexandria database"}, "values": {"mean_charges_e": null}, "ground_state": {"method": "r²SCAN", "program": "our DFT code", "energy_above_hull_meV_per_atom": 19, "magnetic_order": "antiferromagnetic"}, "notes_on_the_results": {"notes": ["A run for this analysis departs from the ground state's: a moment differs by 0.59 μB. So one of the two isn't converged, or they are in different states. For that reason its figures, which follow, don't count as the crystal's values.", "Bader charges, in e, as each element's mean: La −0.01, Y +0.49 and Ag −1.82.", "The density has maxima away from the nuclei, whose 0.09 electrons per formula unit belong to no atom.", "Where an element's atoms differ, their charges by site are: Y1 +0.04 and Y2 +0.94.", "The atoms' regions have mean volumes, in Å³, of: La 36.9, Y 28.7 and Ag 34.0."]}, "run_times": {"this_property": ["Our DFT code, r²SCAN single point with Bader charges, 2 runs (8 atoms, 507 k-points, spin-polarised): 2.8 to 3.1 min each on 16 vCPUs (AMD EPYC)."]}}